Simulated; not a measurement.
{"formula": "CuCrGeS4", "space_group": "Imma", "property": "infrared spectrum", "method": {"name": "r²SCAN, from the harmonic vibrations at Γ and the Born charges, with those charges from Berry phases, and with the electronic permittivity in PBEsol+U (U = 2.8 eV on Cr)", "program": "dft", "known_error": "In our tests of r²SCAN on 200 measured infrared and Raman lines of 41 crystals, half of the frequencies were within 1.6% and nine in ten within 7%, soft ones worst, but no intensity was compared with a measurement; none of those tests was on a magnet."}, "notes": ["By symmetry, the optical modes are 5Ag + 2B1g + 4B2g + 4B3g, seen in Raman spectra alone; 8B1u + 6B2u + 6B3u, seen in infrared spectra alone; and 4Au, seen in neither.", "Only a few kinds of bond are examined in naming a mode's motion, so it may also stretch others.", "The lines are at their harmonic, transverse frequencies. Stability away from Γ wasn't calculated. Intensities are areas, averaged over directions and for a mole of the formula as it's written. A relative one has the largest as 100, and is null where symmetry forbids the line. Brackets give the direction of the field that is absorbed. Only the main shares of the kinetic energy are given.", "The remaining notes are on the crystal's structure and ground state.", "r²SCAN can choose the wrong magnetic order, or give one to a crystal that really has none."], "caution": "Some of these results are doubtful; see the notes after them.", "structure": {"cell": {"a": 7.017, "b": 7.063, "c": 9.866}, "sites": [["Cu", "4e", 0, 0.25, 0.6314], ["Cr", "4c", 0.25, 0.25, 0.25], ["Ge", "4a", 0, 0, 0], ["S", "8h", 0, 0.0179, 0.2426], ["S", "8i", 0.2396, 0.25, 0.0072]], "relaxed_in": "r²SCAN", "starting_structure": "a calculated one from the Alexandria database"}, "values": {"infrared_active_lines": 20, "strongest_line_cm-1": null}, "ground_state": {"method": "r²SCAN", "program": "dft", "energy_above_hull_meV_per_atom": 0, "magnetic_order": "antiferromagnetic"}, "notes_on_the_results": {"notes": ["HSE06 gave no electronic permittivity. The response to a field didn't converge with the k-points of our usual mesh, and no finer one was run. So PBEsol stood in for HSE06, with a U of 2.8 eV on Cr. In our tests PBEsol+U's value was 8 to 34% above HSE06's in seven magnets, and 81% in one with a narrow gap, so it doesn't compare well with another crystal's in HSE06. In PBEsol+U the least direct gap is only 0.12 eV, under our limit of 0.3 eV, below which the response to a field may not be converged. So the spectrum's numbers are only as calculated, and none but the number of lines counts as a value.", "The second strongest line, at 216 cm⁻¹, is 95% as strong as the strongest, so a small error could make them change places.", "The Born charges, as means over directions and each element's atoms, are 0.31 for Cu, 1.94 for Cr, 3.92 for Ge and −1.54 for S. A line's dipole needn't follow from the mean Born charges, since their principal values run from 1.46 to 2.82 for Cr, from 2.79 to 5.72 for Ge and from −2.10 to −0.87 for S.", "The remaining notes are on the crystal's structure and ground state.", "Without a U, the gap in r²SCAN of a compound with moments on an open d shell can be several times too narrow."]}, "run_times": {"this_property": ["r²SCAN finite-difference Γ-point phonons with their ground state (28 atoms, 90 k-points, spin-polarised): 12 min on 16 vCPUs (AMD EPYC).", "r²SCAN single point with Berry-phase polarisation, 16 runs (28 atoms, 144 k-points, spin-polarised): 27 s to 2.0 min each on 16 vCPUs (AMD EPYC), summing to 24 min.", "HSE06 single point (28 atoms, 3×3×3 k-mesh, spin-polarised): 82 s on 16 vCPUs (AMD EPYC).", "HSE06 DFPT permittivity and Born charges with their ground state (28 atoms, 3×3×3 k-mesh, spin-polarised): 80 min on 32 vCPUs (AMD EPYC).", "PBEsol+U single point, 6 runs (28 atoms, 24 k-points, spin-polarised): 19 to 27 s each on 4 vCPUs (AMD EPYC), summing to 2.3 min.", "PBEsol+U single point (28 atoms, 90 k-points, spin-polarised): 15 s on 16 vCPUs (AMD EPYC).", "PBEsol+U search for the lowest filling of the orbitals (28 atoms, 4 k-points, spin-polarised, light settings): 12 s on 4 vCPUs (AMD EPYC).", "PBEsol+U single point with band energies, 2 runs (28 atoms, 90 k-points, spin-polarised): 15 s (bands at 4 k-points) and 48 s (bands at 72 k-points) on 16 vCPUs (AMD EPYC).", "PBEsol+U DFPT permittivity and Born charges with their ground state (28 atoms, 90 k-points, further k-points of its own for the field's response, spin-polarised): 7.0 min on 16 vCPUs (AMD EPYC).", "Together these used 55 vCPU-hours."]}}